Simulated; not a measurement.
{"formula": "Ir3Si7", "space_group": "Im-3m", "property": "refractive index and optical absorption", "method": {"name": "r²SCAN by independent particles, moved to HSE06's gap, without excitons, local fields, phonons or spin–orbit coupling", "program": "dft", "known_error": "In our tests on 54 crystals with direct gaps over 1.2 eV, it missed the refractive index measured below the gap by 3% on average, while Abbe numbers were about a quarter too high, and absorption near the edge was often only half the measured."}, "notes": ["If p, d or f levels of Ir form a band edge, spin–orbit coupling mixes them, which can brighten a weak or forbidden transition, though not one that parity forbids.", "The onsets share the error of HSE06's gap. In our tests on nine compounds of Pd, Pt or Ir without moments, none an oxide, fluoride or chloride, HSE06 missed the measured gap by 0.3 eV on average, either way.", "Coordinates of k are in the reciprocal axes of the conventional cell.", "The remaining notes are on the crystal's structure and ground state.", "In an intermetallic compound, boride, carbide or silicide of a transition metal, the gap in r²SCAN can be too wide as well as too narrow."], "caution": "Some of these results are doubtful; see the notes after them.", "values": {"refractive_index_at_long_wavelengths": 4.31, "electronic_permittivity": 18.5, "refractive_index_at_589_nm": 4.62, "abbe_number": null, "onset_of_direct_absorption_at_1_per_μm_eV": 1.0, "onset_above_band_gap_eV": 0.22, "onset_of_direct_absorption_at_10_per_μm_eV": 1.68, "direct_absorption_at_589_nm_per_μm": 17, "efficiency_of_an_ideal_solar_cell_0.5_μm_thick_by_direct_absorption_percent": 21.9}, "structure": {"cell": {"a": 8.39}, "sites": [["Ir", "12e", 0.3385, 0, 0], ["Si", "12d", 0.25, 0, 0.5], ["Si", "16f", 0.1684, 0.1684, 0.1684]], "relaxed_in": "r²SCAN", "starting_structure": "a guess, made by putting other elements into another crystal's structure, and relaxing or resizing it with learned potentials"}, "ground_state": {"method": "r²SCAN", "program": "dft", "energy_above_hull_meV_per_atom": 60, "magnetic_order": "none"}, "notes_on_the_results": {"notes": ["Every transition is moved up by 0.27 eV, which makes the least direct gap 1.00 eV, as in HSE06. The band gap in HSE06 is 0.78 eV, and without phonons nothing is absorbed between the two.", "The transition across r²SCAN's least direct gap, at a point near k = (0.5, 0.5, 0.4), is weak: its Kane energy 2|p|²/m is 0.83 eV, as a mean over polarisations. The first transition at that point whose mean Kane energy is 1 eV or more lies 1.93 eV higher.", "Up to 8 eV, the mean ε₂, smoothed, has peaks of 25 at 3.9 eV and 21 at 4.9 eV.", "Light of 589 nm lies above the direct gap, so the index there is the real part of a complex one, which we haven't tested and which can change fast with the wavelength. The index rises by 0.3226 from 656 to 486 nm, for an Abbe number of 11.2, which doesn't count, since the crystal absorbs at or near those wavelengths.", "Sunlight (AM1.5G) offers 55.9 mA/cm² above the band gap of 0.78 eV, of which a film 500 nm thick on a mirror, with no reflection at its front, absorbs 48.3 by direct transitions. With only the radiative loss of a perfect absorber with that gap, a film's efficiency would be 21.9%.", "Spin–orbit coupling, which is left out, narrows the least direct gap by 0.08 eV, and may move the onsets by as much."]}, "run_times": {"this_property": ["HSE06 single point with band energies (20 atoms, 4×4×4 k-mesh, bands at 2 k-points): 42 s on 16 vCPUs (AMD EPYC).", "r²SCAN single point with independent-particle optics, 2 runs (20 atoms, 5×5×5 k-mesh): 13 s (1 k-point for the optics, 57 empty bands) and 3.6 min (93 empty bands) on 4 vCPUs (AMD EPYC).", "Together these used 27 vCPU-minutes."]}}